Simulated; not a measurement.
{"formula": "Bi2Ge3Te6", "space_group": "R-3m", "property": "electronic permittivity and Born charges", "method": {"name": "HSE06 perturbation theory, with the ions held, on the structure from r²SCAN+rVV10", "program": "dft", "known_error": "In our tests of HSE06 on 19 crystals without moments, the electronic permittivity was typically 2% from the measured one, and at worst 35% too low."}, "notes": ["Those differ slightly, which adds to the error of any difference between the runs, and can by itself fail a check.", "The remaining notes are on the crystal's structure and ground state.", "The ground state's two gaps alone don't show whether spin–orbit coupling has inverted the bands.", "Without spin–orbit coupling, the gap in r²SCAN+rVV10 of a compound of Pb, Bi or Po can be far wider than the real one, as it is in PbTe and Bi₂Te₃.", "With spin–orbit coupling a gap in r²SCAN+rVV10 is usually too narrow, unless the bands are inverted, so it needn't be nearer the real one than the gap without."], "caution": "Some of these results are doubtful; see the notes after them.", "structure": {"cell": {"a": 4.282, "c": 62.696}, "sites": [["Bi", "6c", 0, 0, 0.4475], ["Ge", "3a", 0, 0, 0], ["Ge", "6c", 0, 0, 0.2795], ["Te", "6c", 0, 0, 0.0803], ["Te", "6c", 0, 0, 0.191], ["Te", "6c", 0, 0, 0.3602]], "relaxed_in": "r²SCAN+rVV10", "starting_structure": "a guess, made by putting other elements into another crystal's structure, and relaxing or resizing it with learned potentials"}, "values": {"electronic_permittivity": null, "refractive_index": null, "principal_refractive_indices": null, "birefringence": null, "reflectance_below_the_gap": null, "electronic_polarisability_Å3_per_formula_unit": null, "electronic_permittivity_tensor": null, "born_charges_e": null}, "ground_state": {"method": "r²SCAN+rVV10", "program": "dft", "energy_above_hull_meV_per_atom": 43, "magnetic_order": "none"}, "notes_on_the_results": {"notes": ["The numbers that follow are only as calculated, and are too unsure to count as results. The response to a field didn't converge with the k-points of our usual mesh, and no finer one was run.", "Electronic permittivity ε∞, with the ions held: 30.36 in the plane of a and b and 23.08 along c, with a mean of 27.94. Well below the gap and above the vibrations, the mean gives a refractive index of 5.285, and the birefringence is 0.706, with the lower index for a field along c.", "Born charges in e, as means over directions: Bi +6.96 (principal values +5.00, +7.95 and +7.95), Ge1 +7.92 (principal values +5.18, +9.29 and +9.29), Ge2 +7.49 (principal values +4.85, +8.80 and +8.80), Te1 −6.96 (principal values −7.68, −7.68 and −5.51), Te2 −3.85 (principal values −4.84, −4.84 and −1.86), Te3 −7.60 (principal values −8.87, −8.87 and −5.07).", "Where the gap without exact exchange is narrow or closed, as it is here, HSE06's electronic permittivity can be far off.", "Spin–orbit coupling more than halves the gap in r²SCAN+rVV10, so these values, which leave it out, may be far off.", "The structure's stability wasn't tested in HSE06. In r²SCAN+rVV10 a vibration at Γ is imaginary, at 72i cm⁻¹."]}, "run_times": {"this_property": ["HSE06 single point (11 atoms, 25 k-points): 18 s on 16 vCPUs (AMD EPYC).", "HSE06 DFPT permittivity and Born charges with their ground state (11 atoms, 25 k-points): 13 min on 32 vCPUs (AMD EPYC).", "r²SCAN DFPT permittivity and Born charges with their ground state (11 atoms, 25 k-points): 4.2 min on 4 vCPUs (AMD EPYC).", "r²SCAN DFPT permittivity and Born charges with their ground state (11 atoms, 169 k-points, 361-point k-mesh for the density and further k-points of its own for the field's response): 2.1 min on 16 vCPUs (AMD EPYC).", "Together these used 8.1 vCPU-hours."]}}